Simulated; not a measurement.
{"formula": "Ga2Te5", "space_group": "Cc", "property": "point defect", "of": {"defect": "Te vacancy", "site": ["Te", "4a", 0.001, 0.2391, 0.731]}, "method": {"name": "DD-RSH-CAM supercell at one k-point, with the atoms held where r²SCAN+rVV10 left them after a search in PBEsol, and corrected for its size", "program": "VASP 6.6.1, with our DFT code for the band gap and the permittivities, and pydefect 0.10.1 for the correction", "known_error": "Seven anion vacancies' levels were 0.2 eV from measured ones on average."}, "notes": ["Charges from +2 to −2 were calculated, in a supercell of 56 atoms whose images lie 10.2 Å apart. There, at one mean-value k-point, away from Γ, VASP relaxed 17 defect structures with PBEsol, and then, with r²SCAN+rVV10, the best at each charge that the defect held. A relaxation stops, often at its first step in the second functional, once it is predicted to gain under 4 meV more in the first or 8 meV in the second, and that gain is counted. One that runs out of steps may have up to 50 meV left. The size correction (after Kumagai and Oba) uses a static permittivity taken as 13 to 92 by axis. In our DFT code's perturbation theory with r²SCAN a polar vibration is too near zero in frequency to fix the permittivity, and that vibration is taken as real and very soft. Of three sites it is on the one that is lowest at a charge of 0, by 0.01 and 0.83 eV in PBEsol. Its other charges were started only there, and on another site its levels may differ. Of the five sites that Te has, only three were calculated.", "The remaining notes are on the crystal's structure and ground state.", "Without spin–orbit coupling, a narrow gap in r²SCAN+rVV10 of a compound of Sb, Te, Hg or Tl can be too wide as well as too narrow."], "caution": "Some of these results are doubtful; see the notes after them.", "values": {"host_band_gap_eV": 1.28, "stable_charges": [2, 0], "further_charges_may_be_stable": true, "transition_levels": [{"charges": "+2/0", "above_valence_band_eV": 0.07, "below_conduction_band_eV": 1.21}]}, "structure": {"cell": {"a": 4.163, "b": 16.073, "c": 13.542, "beta": 90.15}, "sites": [["Ga", "4a", 0, 0.0042, 0], ["Ga", "4a", 0.0011, 0.3869, 0.6572], ["Te", "4a", 0.0011, 0.3083, 0.0809], ["Te", "4a", 0.001, 0.2391, 0.731], ["Te", "4a", 0.0014, 0.0139, 0.1981], ["Te", "4a", 0.4987, 0.3558, 0.9294], ["Te", "4a", 0.4996, 0.1031, 0.9584]], "relaxed_in": "r²SCAN+rVV10", "starting_structure": "a calculated one from the Open Quantum Materials Database"}, "ground_state": {"method": "r²SCAN+rVV10", "program": "our DFT code", "energy_above_hull_meV_per_atom": 8, "magnetic_order": "none"}, "notes_on_the_results": {"notes": ["VASP then ran DD-RSH-CAM on two of the defect's structures and on the perfect cell, with the atoms held. Those are the states that were stable in r²SCAN or might become so, and the hybrid hasn't tested any other charge. The valence-band top is the perfect cell's highest level, moved by r²SCAN's step from its k-point to the true top, and the gap of 1.3 eV is DD-RSH-CAM's by our DFT code. These values leave out spin–orbit coupling, which narrows the ground state's gap by 0.06 eV. DD-RSH-CAM's share of exact exchange falls from 100% at short range to 8% at long range, which is the inverse of the crystal's electronic permittivity, and is half way between at 0.4 Å.", "As the Fermi level rises through the gap, the defect's charge goes from +2 to 0. (+2/0) lies 0.07 eV above the valence-band top and 1.21 eV below the conduction-band bottom. It takes more than one electron at once, and there the charge +1 lies at most 0.07 eV higher (which is what a free hole adds to the charge of 0), so the size of any negative U isn't known. No negative state was found to be stable in the gap.", "Counting from the valence-band top, the study from r²SCAN+rVV10's energies, in HSE06's gap of 1.2 eV, has no level in the gap.", "At a charge of 0, its nearest Ga (at first 2.58 Å away) moves about 0.4 Å inwards, and its 2 nearest Te (at first 3.01 Å away) move about 0.05 Å inwards. At a charge of +2, its nearest Ga (at first 2.58 Å away) moves about 0.8 Å outwards, and its 2 nearest Te (at first 3.01 Å away) move about 0.05 Å outwards.", "That near the valence-band top, and at so high a charge, (+2/0) may not lie in the gap at all, given the error of the correction for the cell's size.", "The remaining notes are on the crystal's structure and ground state.", "The crystal's structure is within 0.1 Å of space group Cmc2_1.", "The crystal lies 8 meV per atom above another structure of this formula, one from the Materials Project in space group I4/m."]}, "run_times": {"this_property": ["Our DFT code, r²SCAN DFPT permittivity and Born charges with their ground state (14 atoms, 81 k-points, 144-point k-mesh for the density and further k-points of its own for the field's response): 4.2 min on 16 vCPUs (AMD EPYC).", "Our DFT code, RPA@r²SCAN dielectric matrix at one q-point with its ground state (14 atoms, 3 k-points, 1,890 empty bands, 150 eV screening cutoff): 1.8 min on 16 vCPUs (AMD EPYC).", "Our DFT code, DD-RSH-CAM single point (14 atoms, 45 k-points): 2.6 min on 32 vCPUs (AMD EPYC).", "Our DFT code, DD-RSH-CAM's screened stand-in single point with band energies (14 atoms, 45 k-points, bands at 7 k-points): 6.2 min on 32 vCPUs (AMD EPYC).", "Our DFT code, r²SCAN single point (14 atoms, 24 k-points): 18 s on 4 vCPUs (AMD EPYC).", "Our DFT code, r²SCAN single point (14 atoms, 96 k-points): 13 s on 16 vCPUs (AMD EPYC).", "Our DFT code, r²SCAN single point with band energies, 2 runs (14 atoms, 24 k-points): 16 s (bands at 37 k-points) and 44 s (bands at 66 k-points) on 16 vCPUs.", "Our DFT code, r²SCAN single point with band energies (14 atoms, 24 k-points, bands at 17 k-points): 37 s on 4 vCPUs (AMD EPYC).", "Our DFT code, HSE06 single point with band energies (14 atoms, 45 k-points, bands at 7 k-points): 6.0 min on 32 vCPUs (AMD EPYC).", "Our DFT code, r²SCAN single point with band energies (14 atoms, 45 k-points, bands at 4 k-points): 23 s on 4 vCPUs (AMD EPYC).", "Our DFT code, r²SCAN DFPT Γ-point phonons, permittivity and Born charges with their ground state (14 atoms, 81 k-points, 144-point k-mesh for the density and further k-points of its own for the field's response): 6.4 min on 16 vCPUs (AMD EPYC).", "pydefect, finite-size charge corrections, 16 runs: 2 to 3 s each on 4 vCPUs, summing to 34 s.", "Its runs, timed or not, include those on the perfect crystal, and the semilocal search for the defect's structures."]}}